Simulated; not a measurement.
{"formula": "YCo2CP", "space_group": "Cmcm", "property": "orbital make-up of the electronic states", "method": {"name": "r²SCAN, with Löwdin's projections of the states", "program": "our DFT code", "known_error": "In our tests on 61 crystals, our DFT code and VASP agreed within 0.05 eV on a centre and 1 point on a share nine times in ten, but another choice of orbitals often changes a share by 10 to 60% of itself, and typically moves a centre by 0.1 eV, or by 0.3 for an early metal's d and 0.7 for a metal's p."}, "notes": ["Our DFT code projects the states on free atoms' orbitals, made orthogonal by Löwdin's method, and our own script averages over energy, so counts and shares are approximate.", "A shell's centre is the mean energy of the middle 80% of its filled states, over all its element's atoms, and its marks are the means around their 10% and 90% points. Its count includes its share of the bonds, so a formally empty shell has one too.", "Energies are from the Fermi level, and states are counted down to −12 eV, or −17 for Y 4d, C 2p and P 3p. A shell may have gaps between its marks, so its centre is a mean and needn't be a level. Weight in a distant band can pull a mark far out, and the centre too.", "Densities of states are of both spins, and are converged to about 5%, except beside narrow peaks and in dips. Those at the Fermi level are averaged over about 0.1 eV, so beside a steep edge they take in its tail.", "The rest of the states lies in shells that aren't named, such as most elements' outer s, or in no orbital, as between the atoms. Most metals' empty p shells aren't projected on, so their neighbours' counts and shares take in part of that weight.", "The d shell of Y is wide enough to take in part of the neighbours' states, so its weight in the filled states and at the Fermi level can be too high.", "The remaining notes are on the crystal's structure and ground state.", "r²SCAN puts the magnetic metals Cr, Fe and Co too low in energy beside many of their compounds, so one that has been made can seem unstable, most of all where that element is among its competing phases."], "caution": "The crystal's structure or ground state is in some doubt; see the notes after the results.", "structure": {"cell": {"a": 3.659, "b": 10.411, "c": 6.585}, "sites": [["Y", "4c", 0, 0.4542, 0.25], ["Co", "8f", 0, 0.1664, 0.0552], ["C", "4a", 0, 0, 0], ["P", "4c", 0, 0.7301, 0.25]], "relaxed_in": "r²SCAN", "starting_structure": "a calculated one, made by putting other elements into a structure from the Materials Project or the Crystallography Open Database and relaxing it with the learned potential PET-OMat"}, "values": {"filled_shells": {"Y 4d": {"electrons_per_atom": 2.2, "centre_eV": null, "lower_mark_eV": null, "upper_mark_eV": -0.8}, "Co 3d": {"electrons_per_atom": 7.8, "centre_eV": -2.68, "lower_mark_eV": -5.2, "upper_mark_eV": -1.0}, "C 2p": {"electrons_per_atom": 3.2, "centre_eV": -4.37, "lower_mark_eV": -5.9, "upper_mark_eV": -1.8}, "P 3p": {"electrons_per_atom": 3.7, "centre_eV": -5.26, "lower_mark_eV": -6.9, "upper_mark_eV": -2.7}}, "states_at_the_fermi_level_per_eV_per_atom": 0.54, "mean_states_per_eV_per_atom_in_ranges_from_the_fermi_level": {"−1.5 to 0 eV": 0.58, "−0.3 to 0 eV": 0.45, "0 to 0.3 eV": 0.65, "0 to 1.5 eV": 0.64}, "shares_at_the_fermi_level_percent": {"Co 3d": 60, "Y 4d": 16, "C 2p": 13, "P 3p": 7, "the rest": 5}, "states_at_the_fermi_level_per_eV_per_atom_of_its_element": {"Y 4d": 0.42, "Co 3d": 0.82, "C 2p": 0.34, "P 3p": 0.18}}, "ground_state": {"method": "r²SCAN", "program": "our DFT code", "energy_above_hull_meV_per_atom": 110, "magnetic_order": "antiferromagnetic"}, "notes_on_the_results": {"notes": ["Part of Y 4d lies far down, among the s bands, which pull its lower mark down to −11.3 eV, and can pull its centre too, which comes out at −4.18 eV, so neither is given as a value.", "Within 1.5 eV of the Fermi level the density of states, per eV and atom and averaged over about 0.1 eV, is highest (1.13) at the lower end of that range. Within 1.5 eV of the Fermi level it is lowest (0.33) at −0.65 eV.", "The remaining notes are on the crystal's structure and ground state.", "DFT often gives a metal weak moments that the real one lacks, so this one's may not be real."]}, "run_times": {"this_property": ["Our DFT code, r²SCAN single point with density of states (20 atoms, 240 k-points, 1,260-point k-mesh for the density of states, spin-polarised): 2.7 min on 16 vCPUs (AMD EPYC)."]}}